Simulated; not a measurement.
{"formula": "Ti3Co", "space_group": "I-42m", "property": "electric field gradients and quadrupole couplings", "method": {"name": "r²SCAN", "program": "dft", "known_error": "In our tests on 74 crystals, none a known magnet or with a U, 83 quadrupole couplings lay typically 10% from the measured ones, but small ones can be far off, and in four salts with nearly degenerate d orbitals Fe's Mössbauer splittings were mostly 1.6 to 3 times too large."}, "notes": ["The gradients are for atoms at rest. Vzz is the tensor's principal value of largest size. A coupling is the size of eQVzz/h, for the isotope's tabulated quadrupole moment Q (Stone, IAEA, INDC(NDS)-0833, 2021). A site's number counts its element's sites in the structure's order.", "The remaining notes are on the crystal's structure and ground state.", "r²SCAN puts the magnetic metals Cr, Fe and Co too low in energy beside many of their compounds, so one that has been made can seem unstable, most of all where that element is among its competing phases.", "r²SCAN can give a metal moments that are too large, or that the real one lacks, and can choose the wrong order."], "caution": "Some of these results are doubtful; see the notes after them.", "values": {"sites": {"Ti1": {"Vzz_1e21_V_per_m2": -2.62, "asymmetry": 0.99, "isotope": "49Ti", "quadrupole_coupling_size_MHz": 15.7, "highest_NQR_line_MHz": 3.0}, "Ti2": {"Vzz_1e21_V_per_m2": 5.49, "asymmetry": 0.01, "isotope": "49Ti", "quadrupole_coupling_size_MHz": 32.8, "highest_NQR_line_MHz": 7.03}, "Ti3": {"Vzz_1e21_V_per_m2": 1.91, "asymmetry": 0.16, "isotope": "49Ti", "quadrupole_coupling_size_MHz": 11.4, "highest_NQR_line_MHz": 2.44}, "Co": {"Vzz_1e21_V_per_m2": 4.79, "asymmetry": 0.86, "Vzz_axis": "at right angles to c", "isotope": "59Co", "quadrupole_coupling_size_MHz": 48.7, "highest_NQR_line_MHz": 9.6}}}, "structure": {"cell": {"a": 9.643, "c": 5.227}, "sites": [["Ti", "8f", 0.3547, 0, 0], ["Ti", "8i", 0.0961, 0.0961, 0.2408], ["Ti", "8i", 0.2061, 0.2061, 0.7395], ["Co", "8g", 0.2914, 0, 0.5]], "relaxed_in": "r²SCAN", "starting_structure": "a calculated one from the Alexandria database"}, "ground_state": {"method": "r²SCAN", "program": "dft", "energy_above_hull_meV_per_atom": 83, "magnetic_order": "antiferromagnetic", "kind_of_order_is_decided_in_this_method": false}, "notes_on_the_results": {"notes": ["By Löwdin's projections, Co's d orbitals hold 7.93 electrons, and dxy + dx²−y² − (dxz + dyz)/2 − dz² is −0.03, with z along the axis of Vzz. These counts move charge from anions to cations, so they compare only between sites with like neighbours, and to about 0.03 electron. A positive imbalance makes Vzz more positive, but uneven p orbitals, which aren't counted, often outweigh it.", "At Ti1, Ti2 and Ti3, a coarser mesh of k-points may change the gradient by up to a quarter, or by 0.04 × 10²¹ V/m² where it is small.", "The gradients are those of the magnetic state, whose order, uneven filling of the orbitals or slight distortion can give a site a gradient or an asymmetry that the structure's symmetry forbids. Where it makes a site's atoms differ, the largest is given. Vzz runs from +3.11 to +5.49 at Ti2 and from −1.16 to +1.91 at Ti3. An NQR line leaves out the hyperfine field of that order, which would split it.", "Where the asymmetry is near 1, Vzz's sign and axis say little.", "The remaining notes are on the crystal's structure and ground state.", "Another structure of this formula, one built by analogy in space group Cmcm, lies 16 meV per atom below the crystal.", "The magnetic order is undecided, since the lowest states are too close to rank with confidence.", "In its magnetic order, a distortion strains the crystal by up to 1.4% and shifts atoms by up to 0.01 Å, which is averaged out in the structure that is given."]}, "run_times": {"this_property": ["r²SCAN single point with electric field gradients, 2 runs (32 atoms, spin-polarised): 3.9 min (108 k-points) and 6.5 min (240 k-points) on 16 vCPUs (Intel Xeon).", "r²SCAN single point (32 atoms, 180 k-points, spin-polarised): 7.4 min on 16 vCPUs (Intel Xeon).", "Together these used 4.8 vCPU-hours."]}}